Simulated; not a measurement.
{"formula": "La2Au3Ga4Sn", "space_group": "P-4m2", "property": "vacancy", "of": {"defect": "Ga vacancy", "site": ["Ga", "2g", 0, 0.5, 0.8526], "charge": 0}, "method": {"name": "r²SCAN supercell, relaxed in a fixed cell", "program": "dft", "known_error": "In 25 pure metals the vacancy's energy was 0.3 eV from the measured one on average and up to 1.1 eV off; no alloy or metallic compound was checked, and of magnetic compounds only two oxides, whose O vacancies were 0.3 and 0.9 eV too high."}, "notes": ["It is in a supercell of 50 atoms that repeats every 9.9 Å.", "Its cell was run without spin, so no moment was looked for.", "In the compound the chemical potential of Ga is at most its element's, and wherever it is lower, the vacancy costs less by as much.", "An element's sites are numbered in the order in which the structure lists them.", "The values leave out spin–orbit coupling."], "structure": {"cell": {"a": 4.432, "c": 10.909}, "sites": [["La", "2g", 0, 0.5, 0.2603], ["Au", "1a", 0, 0, 0], ["Au", "2g", 0, 0.5, 0.6242], ["Ga", "1c", 0.5, 0.5, 0.5], ["Ga", "1d", 0, 0, 0.5], ["Ga", "2g", 0, 0.5, 0.8526], ["Sn", "1b", 0.5, 0.5, 0]], "relaxed_in": "r²SCAN", "starting_structure": "a calculated one from the Alexandria database"}, "values": {"formation_energy_with_its_atom_put_in_its_element_eV": 0.75, "the_same_with_no_atom_moved_eV": 1.3, "element_as": "α-Ga (space group Cmce)", "change_of_net_moment_muB": null}, "ground_state": {"method": "r²SCAN", "program": "dft", "energy_above_hull_meV_per_atom": 15, "magnetic_order": "none"}, "notes_on_the_results": {"notes": ["Of the sites that DFT relaxed, the cheapest is Ga3.", "Relaxing moves the nearest atoms: 3 Au by between 0.05 Å inwards and 0.10 Å outwards; 2 Sn by 0.51 Å inwards on average. The only distance that shortens by 0.4 Å or more, to under 3.6 Å, is Sn–Sn, from 4.43 to 3.55 Å.", "A learned potential (PET-OMat) gave DFT its first guesses, and found no other low minimum by pushing the atoms around this vacancy. From the undistorted crystal, DFT reached the same energy. Also relaxed: Ga1, 0.75 eV higher (its largest move is Ga's 0.06 Å); Ga2, 0.76 eV higher (its largest move is Ga's 0.07 Å). That comparison is only on the relaxation's coarser k-points."]}, "run_times": {"this_property": ["The learned potential PET-OMat, relaxations of a supercell with a vacancy (49 atoms, 3 defect positions): 33 s on 16 vCPUs (Intel Xeon).", "r²SCAN relaxation in a fixed cell, 5 runs (18 k-points): from 37 s (50 atoms, 4 steps) to 1.7 min (49 atoms, 6 steps) on 16 vCPUs (AMD EPYC), summing to 4.8 min.", "r²SCAN single point, 5 runs: from 26 s (49 atoms, 18 k-points) to 3.8 min (49 atoms, 144 k-points) on 16 vCPUs, summing to 6.6 min.", "r²SCAN single point (10 atoms, 90 k-points): 36 s on 4 vCPUs (Intel Xeon).", "Together these used 3.2 vCPU-hours.", "Its runs, timed or not, include those on the perfect crystal, but not any shared ones behind its element's energy."]}}